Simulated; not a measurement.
{"formula": "Pd12Pt3Zn", "space_group": "P4/mmm", "property": "Bader charges", "method": {"name": "r²SCAN, with Bader's analysis of the density", "program": "our DFT code", "known_error": "In our tests on over 100 crystals, our DFT code's and VASP's mean charges of an element differed by 0.01 e in the median, and by about 0.3 e at most, in perchlorates, where our DFT code's match a calculation with all the electrons."}, "notes": ["Sites are numbered by element in the order of the structure's list, and are given only where an element's atoms differ by 0.05 e or more.", "A Bader charge is not an oxidation state: in a salt it's usually smaller, and in an alloy it also counts how the atoms share the space.", "Our own script averages the atoms' charges, and gives any maximum of the density on a bond between two like atoms of a non-metal or metalloid to those atoms.", "Electrons between the atoms, as in an electride, count as an atom's unless the density has a maximum there.", "The values leave out spin–orbit coupling.", "The remaining notes are on the crystal's structure and ground state.", "The magnetic orders were compared without spin–orbit coupling, which is strong on Pt, and can change which is lowest."], "caution": "The crystal's structure or ground state is in some doubt; see the notes after the results.", "values": {"mean_charges_e": {"Pd": 0.01, "Pt": -0.22, "Zn": 0.58}, "charges_of_unlike_sites_e": {"Pd1": 0.08, "Pd2": -0.15, "Pd3": 0.06, "Pd4": 0.08, "Pd5": -0.07}, "mean_basin_volumes_Å3": {"Pd": 14.7, "Pt": 16.9, "Zn": 11.1}}, "structure": {"cell": {"a": 3.9, "c": 15.653}, "sites": [["Pd", "1a", 0, 0, 0], ["Pd", "1b", 0, 0, 0.5], ["Pd", "2g", 0, 0, 0.2527], ["Pd", "4i", 0, 0.5, 0.1257], ["Pd", "4i", 0, 0.5, 0.3785], ["Pt", "1c", 0.5, 0.5, 0], ["Pt", "2h", 0.5, 0.5, 0.2506], ["Zn", "1d", 0.5, 0.5, 0.5]], "relaxed_in": "r²SCAN", "starting_structure": "a calculated one from the Alexandria database"}, "ground_state": {"method": "r²SCAN", "program": "our DFT code", "energy_above_hull_meV_per_atom": 13, "magnetic_order": "ferromagnetic", "kind_of_order_is_decided_in_this_method": false}, "notes_on_the_results": {"notes": ["The remaining notes are on the crystal's structure and ground state.", "The magnetic order is undecided, since the lowest states are too close to rank with confidence. DFT often gives a metal weak moments that the real one lacks, so this one's may not be real.", "Spin–orbit coupling takes the ground state's largest spin moment from 0.37 to 0.14 μB."]}, "run_times": {"this_property": ["Our DFT code, r²SCAN single point with Bader charges (16 atoms, 1,152 k-points, spin-polarised): 67 s on 16 vCPUs (AMD EPYC)."]}}